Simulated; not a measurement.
{"formula": "SrS", "space_group": "Fm-3m", "property": "point defect", "of": {"defect": "interstitial S"}, "method": {"name": "r²SCAN+rVV10 supercell at one k-point, searched from several starting structures in PBEsol, corrected for its size, and set against HSE06's band edges", "program": "VASP 6.6.1, with our DFT code for the band edges and the permittivity, and pydefect 0.10.1 for the correction", "known_error": "This sort of defect wasn't checked systematically, but donors' levels deeper than 0.1 eV were 0.4 eV from measured ones on average, and anion vacancies' 0.6 eV; formation energies were 0.5 eV off for Schottky and Frenkel pairs, nearly all in halides, and a like calculation of neutral oxygen vacancies was 0.8 eV off."}, "notes": ["Charges from +2 to −2 were calculated, in a supercell of 54 atoms whose images lie 12.8 Å apart. There, at one mean-value k-point, away from Γ, VASP relaxed 13 defect structures with PBEsol, and then, with r²SCAN+rVV10, the best at each charge that the defect held. A relaxation stops, often at its first step in the second functional, once it is predicted to gain under 4 meV more in the first or 8 meV in the second, and that gain is counted. One that runs out of steps may have up to 50 meV left. The size correction (after Kumagai and Oba) uses a static permittivity of 10.2.", "The remaining notes are on the crystal's structure and ground state.", "The gap in r²SCAN+rVV10 is typically 20 to 30% too narrow, by our tests."], "caution": "Some of these results are doubtful; see the notes after them.", "structure": {"cell": {"a": 6.016}, "sites": [["Sr", "4a", 0, 0, 0], ["S", "4b", 0.5, 0.5, 0.5]], "relaxed_in": "r²SCAN+rVV10", "starting_structure": "a measured one from the Crystallography Open Database"}, "values": {"host_band_gap_eV": 3.45, "stable_charges": [2, 1, 0, -2], "transition_levels": [{"charges": "+2/+1", "above_valence_band_eV": 0.07, "below_conduction_band_eV": 3.38}, {"charges": "+1/0", "above_valence_band_eV": 0.4, "below_conduction_band_eV": 3.05}, {"charges": "0/-2", "above_valence_band_eV": 3.32, "below_conduction_band_eV": 0.13}], "formation_energy_with_fermi_level_at_valence_band_top_eV": {"+2": 1.17, "+1": 1.24, "0": 1.64, "-2": 8.27}, "formation_energy_with_fermi_level_in_mid_gap_eV": 1.64, "growth_for_these_energies": {"favours_the_defect": "most", "chemical_potentials_from_elements_at_0_K_eV": {"S": 0.0}, "in_equilibrium_with": ["elemental S"]}, "opposite_growth": {"chemical_potentials_from_elements_at_0_K_eV": {"S": -4.98}, "in_equilibrium_with": ["elemental Sr"], "adds_to_formation_energy_eV": 4.98}, "unpaired_electrons": {"+2": 0, "+1": 1, "0": 0, "-2": 0}}, "ground_state": {"method": "r²SCAN+rVV10", "program": "our DFT code", "energy_above_hull_meV_per_atom": 0, "magnetic_order": "none"}, "notes_on_the_results": {"notes": ["Aligned by the mean electrostatic potential, HSE06's valence-band top lies 0.40 eV below r²SCAN+rVV10's, and its conduction-band bottom 0.22 eV above r²SCAN+rVV10's, whose gap is 2.82 eV with the supercell's settings. Unless it is said below, a deep level stays put while those edges move, so its depth changes by that edge's shift.", "The level (0/−2) takes more than one electron at once (negative U), and there the charge −1 lies 0.34 eV higher with its hole self-trapped (and its self-interaction taken out).", "At a charge of −2, it has 4 Sr at 2.66 Å and 4 S at 3.01 to 3.05 Å. At a charge of 0, it has 1 S at 2.07 Å, and one S atom has moved 0.9 Å away from it. At a charge of +1, with one unpaired electron and 58% of the atoms' spin on two S, it has 1 S at 2.04 Å, and one S atom has moved 0.9 Å away from it. At a charge of +2, it has 3 S at 2.24 to 2.49 Å and 1 Sr at 2.66 Å, and one Sr atom has moved 0.8 Å away from it.", "The following capture's numbers are only for information, and aren't settled, since one of its two states is never stable. At a charge of −1 the defect can capture an electron from the conduction-band bottom, which frees 0.47 eV. The atoms then move, by 4.4 amu^½ Å in mass-weighted distance, and give 0.77 eV to phonons, which is more than that, so it gives off no light. Of that relaxation, 0.17 eV is the correction for the cell's size, mostly for the ions' polarisation beyond it. The motion and its forces are only those within the cell. By the forces that set off that motion, the phonons' mean energy is 32 meV, and so the Huang–Rhys factor is 24. The two states' parabolas cross 0.03 eV up, which is the classical barrier to capture without light. Any error in HSE06's gap passes into these energies. This capture is at the level (−1/−2), 2.98 eV above the valence-band top and 0.47 eV below the conduction-band bottom. That isn't among the levels above, since the state at a charge of −1 misses being stable by 0.34 eV where it comes nearest. In that state the hole traps itself. It is shared by two S, which close from 3.04 to 2.58 Å and hold 42% and 31% of its orbital.", "That near the valence-band top, and at so high a charge, (+2/+1) may not lie in the gap at all, given the error of the correction for the cell's size. That near the conduction-band bottom, and at so high a charge, (0/−2) may not lie in the gap at all, given the error of the correction for the cell's size.", "With the Fermi level at the valence-band top, the formation energy is 5.29 eV at a charge of −1. By these runs that charge is never stable.", "The level (+2/+1) lies inside r²SCAN's own valence band, and would leave the gap if it moved with that edge to HSE06's. The level (+1/0) lies inside r²SCAN's own valence band, and would leave the gap if it moved with that edge to HSE06's. The level (0/−2) lies inside r²SCAN's own conduction band, and would leave the gap if it moved with that edge to HSE06's. Each charge's spin was chosen at a k-point that splits degenerate levels, and in PBEsol unless another came close there, so a higher one may be the true one. Only the nearest neighbours are listed, so longer bonds may be left out. HSE06 often makes so wide a gap too narrow, by a few tenths of an eV or, in the widest, by over 2 eV, so levels may lie further from one edge or both than is given, and one just inside the true gap may be missed. The edges' error also passes into the formation energies of charged states, and of those with a shallow or localised carrier."]}, "run_times": {"this_property": ["Our DFT code, r²SCAN single point, 2 runs (2 atoms): 4 s (9×9×9 k-mesh) and 6 s (6×6×6 k-mesh) on 4 vCPUs (AMD EPYC).", "Our DFT code, r²SCAN single point with band energies, 3 runs (2 atoms): from 4 s (6×6×6 k-mesh, bands at 46 k-points) to 4 s (7×7×7 k-mesh, bands at 4 k-points) on 4 vCPUs (AMD EPYC), summing to 12 s.", "Our DFT code, HSE06 single point (2 atoms, 6×6×6 k-mesh): 4 s on 16 vCPUs (AMD EPYC).", "Our DFT code, r²SCAN DFPT Γ-point phonons, permittivity and Born charges with their ground state (2 atoms, 6×6×6 k-mesh, further k-points of its own for the field's response): 7 s on 4 vCPUs (AMD EPYC).", "pydefect, finite-size charge corrections, 20 runs: 2 to 4 s each on 4 vCPUs (AMD EPYC), summing to 56 s.", "Its runs, timed or not, include those on the perfect crystal, and any on an element, but not those behind its hull of competing phases."]}}